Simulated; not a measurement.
{"formula": "CePd2Ga", "space_group": "Pnma", "property": "altermagnetism and spin splitting", "method": {"name": "r²SCAN", "program": "dft", "known_error": "Its classing of a given order agreed with a second analysis for all 137 antiferromagnets in our tests, so it is as sure as the calculated order and structure."}, "notes": ["In the calculated order, spins are opposed in half of the Ce–Ce pairs at 3.97 Å and in half at 5.35 Å. The real crystal's pattern can be another.", "The remaining notes are on the crystal's structure and ground state.", "r²SCAN leaves the 4f electron of trivalent Ce at the Fermi level, which can make an insulator a metal. A partly filled 4f shell has several states in r²SCAN, and a calculation can end in one that is up to 0.1 eV per atom above the lowest.", "r²SCAN can give a metal moments that are too large, or that the real one lacks, and can choose the wrong order."], "caution": "The crystal's structure or ground state is in some doubt; see the notes after the results.", "structure": {"cell": {"a": 7.617, "b": 7.017, "c": 5.791}, "sites": [["Ce", "4c", 0.0365, 0.25, 0.1541], ["Pd", "8d", 0.1769, 0.052, 0.5863], ["Ga", "4c", 0.3802, 0.25, 0.8442]], "relaxed_in": "r²SCAN", "starting_structure": "a calculated one from the Materials Project"}, "values": {"is_altermagnet": false, "largest_spin_moment_within_a_sphere_μB": 0.93, "best_other_order_less_best_altermagnet_meV_per_magnetic_atom": -6.2}, "ground_state": {"method": "r²SCAN", "program": "dft", "energy_above_hull_meV_per_atom": 0, "magnetic_order": "antiferromagnetic", "kind_of_order_is_decided_in_this_method": false}, "notes_on_the_results": {"notes": ["It isn't an altermagnet, since a translation takes one spin's atoms to the other's, which makes the two spins' bands the same at every k-point. Of the orders that were searched, the best altermagnet lies 6.2 meV per Ce higher. That compares the best order of each sort on the structure and k-points of the search's rougher runs, and so leaves out what each gains by relaxing.", "The remaining notes are on the crystal's structure and ground state.", "Learned potentials relaxed some other structures of this formula and put them higher, and DFT didn't calculate them, so one may still be lower.", "The magnetic order is undecided, since the lowest states are too close to rank with confidence.", "In its magnetic order, a distortion shifts atoms by up to 0.01 Å, which is averaged out in the structure that is given."]}}